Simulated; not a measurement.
{"formula": "Ba2BiFeO6", "space_group": "Fm-3m", "property": "infrared spectrum", "method": {"name": "r²SCAN+U (U = 2.5 eV on Fe), from the harmonic vibrations at Γ and the Born charges, with those charges from Berry phases, and with the electronic permittivity in HSE06", "program": "dft", "known_error": "In our tests of r²SCAN on 200 measured infrared and Raman lines of 41 crystals, half of the frequencies were within 1.6% and nine in ten within 7%, soft ones worst, but no intensity was compared with a measurement; none of those tests was on a magnet."}, "notes": ["In our tests HSE06's electronic permittivity was 5% below the measured one in MnO, and 7 to 25% below PBEsol+U's in four oxides.", "By symmetry, the optical modes are A1g + Eg + 2T2g, seen in Raman spectra alone; 4T1u, seen in infrared spectra alone; and T1g + T2u, seen in neither.", "Only a few kinds of bond are examined in naming a mode's motion, so it may also stretch others.", "The magnetic order has less symmetry than the atoms, and the modes are averaged over its domains, so any splitting that it causes is left out.", "The lines are at their harmonic, transverse frequencies. Stability away from Γ wasn't calculated. Intensities are areas, averaged over directions and for a mole of the formula as it's written. A relative one has the largest as 100, and is null where symmetry forbids the line. Only the main shares of the kinetic energy are given.", "The values leave out spin–orbit coupling.", "The remaining notes are on the crystal's structure and ground state.", "In our tests on oxides, the gap in r²SCAN with a U missed measured ones by 0.5 eV on average, and was about as often too wide as too narrow.", "r²SCAN+U can choose the wrong magnetic order, or give one to a crystal that really has none."], "caution": "The crystal's structure or ground state is in some doubt; see the notes after the results.", "structure": {"cell": {"a": 8.266}, "sites": [["Ba", "8c", 0.25, 0.25, 0.25], ["Bi", "4a", 0, 0, 0], ["Fe", "4b", 0.5, 0.5, 0.5], ["O", "24e", 0.2554, 0, 0]], "relaxed_in": "r²SCAN+U (U = 2.5 eV on Fe)", "starting_structure": "a calculated one from the Alexandria database"}, "values": {"infrared_active_lines": 4, "strongest_line_cm-1": 220, "its_intensity_km_per_mol": 6100, "total_intensity_km_per_mol": 10426, "highest_polar_longitudinal_frequency_cm-1": 620, "lines": [{"frequency_cm-1": 83, "symmetry": "T1g", "relative_intensity": null, "raman_active": false, "kinetic_energy": "O 100%"}, {"frequency_cm-1": 115, "symmetry": "T2g", "relative_intensity": null, "raman_active": true, "kinetic_energy": "Ba 100%"}, {"frequency_cm-1": 125, "symmetry": "T1u", "relative_intensity": 10, "raman_active": false, "kinetic_energy": "Ba 57%, Bi 28%"}, {"frequency_cm-1": 220, "symmetry": "T1u", "relative_intensity": 100, "raman_active": false, "kinetic_energy": "O 71%, Fe 17%"}, {"frequency_cm-1": 223, "symmetry": "T2u", "relative_intensity": null, "raman_active": false, "kinetic_energy": "O 100%"}, {"frequency_cm-1": 263, "symmetry": "T1u", "relative_intensity": 1, "raman_active": false, "kinetic_energy": "Fe 70%, Bi 25%"}, {"frequency_cm-1": 334, "symmetry": "T2g", "relative_intensity": null, "raman_active": true, "kinetic_energy": "O 100%"}, {"frequency_cm-1": 411, "symmetry": "Eg", "relative_intensity": null, "raman_active": true, "kinetic_energy": "O 100%", "motion": "stretches Bi–O and Fe–O"}, {"frequency_cm-1": 504, "symmetry": "T1u", "relative_intensity": 60, "raman_active": false, "kinetic_energy": "O 97%", "motion": "stretches Bi–O and Fe–O"}, {"frequency_cm-1": 619, "symmetry": "A1g", "relative_intensity": null, "raman_active": true, "kinetic_energy": "O 100%", "motion": "stretches Bi–O and Fe–O"}]}, "ground_state": {"method": "r²SCAN+U", "program": "dft", "energy_above_hull_meV_per_atom": 0, "magnetic_order": "antiferromagnetic"}, "notes_on_the_results": {"notes": ["The Born charges, as means over directions and each element's atoms, are 2.73 for Ba, 5.30 for Bi, 4.85 for Fe and −2.60 for O. A line's dipole needn't follow from the mean Born charges, since their principal values run from −3.99 to −1.91 for O. A flat surface's strongest phonon polariton, at which the permittivity is −1, lies at 599 cm⁻¹, and most of its motion is that of lines of higher frequency than the one at 220 cm⁻¹.", "The remaining notes are on the crystal's structure and ground state.", "In its magnetic order, a distortion strains the crystal by up to 0.2%, which is averaged out in the structure that is given."]}, "run_times": {"this_property": ["r²SCAN+U finite-difference Γ-point phonons with their ground state (20 atoms, 150 k-points, spin-polarised): 4.2 min on 16 vCPUs (AMD EPYC).", "r²SCAN+U single point with Berry-phase polarisation, 13 runs (20 atoms, 245 k-points, spin-polarised): 12 to 59 s each on 16 vCPUs, summing to 6.9 min.", "HSE06 single point (20 atoms, 36 k-points, spin-polarised): 4.8 min on 16 vCPUs (AMD EPYC).", "HSE06 DFPT permittivity and Born charges with their ground state (20 atoms, 36 k-points, 384-point k-mesh for the field's response in a reduced basis, 2×2×2 k-mesh for the exact exchange in that response, spin-polarised): 40 min on 32 vCPUs (AMD EPYC).", "Together these used 26 vCPU-hours."]}}